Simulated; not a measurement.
{"material": "amorphous Sn₅₇Zn₂₇Mg₁₆ oxide", "nominal_atomic_percent": {"Mg": 6.23, "O": 61.09, "Sn": 22.18, "Zn": 10.51}, "how_its_cells_were_made": "The learned potential PET-MAD-S 1.6 cooled 6 melts of about 99 atoms (starting temperature 3300 to 3500 K) at 72 to 230 K/ps, with its pressure corrected to DFT's, to 45% of their starting temperature, and then to 300 K in a few ps. VASP, in r²SCAN+rVV10 without spin, then relaxed each glass's atoms and volume at 0 K. Springs kept the hot anions from pairing. So fast a quench leaves more disorder than a real glass has, and the composition may really crystallise or unmix.", "cell": "Number 3 of 6. One cell's values scatter about the glass's.", "atoms_in_the_cell": {"Mg": 6, "O": 60, "Sn": 22, "Zn": 10}, "structure": {"method": "A learned potential's quench, last relaxed in r²SCAN+rVV10 by our DFT code.", "cubic_cell_side_angstrom": 10.742, "positions_angstrom": {"Mg": [[9.41, 5.02, 3.34], [3.31, 5.38, 5.11], [2.69, 9.66, 1.74], [5.81, 1.48, 4.4], [10.69, 2.37, 1.55], [2.48, 2.41, 9.9]], "O": [[7.36, 0.43, 3.42], [1.35, 4.11, 9.17], [4.17, 10.61, 0.31], [6.96, 5.09, 10.55], [4.29, 5.62, 6.91], [3.97, 5.39, 9.85], [5.3, 6.09, 4.62], [10.5, 6.64, 2.52], [10.05, 3.31, 7.0], [3.72, 2.84, 0.82], [0.96, 8.94, 2.9], [4.73, 1.27, 2.81], [2.14, 0.65, 2.51], [9.37, 3.18, 4.48], [3.66, 2.92, 8.2], [4.91, 5.52, 1.96], [2.35, 0.58, 8.99], [4.31, 0.98, 5.61], [9.76, 4.11, 1.66], [2.54, 6.21, 3.3], [1.77, 9.91, 5.47], [4.09, 3.71, 4.04], [2.24, 7.12, 5.63], [5.94, 2.61, 10.13], [10.13, 0.8, 2.68], [3.29, 9.08, 7.32], [8.07, 5.56, 5.76], [0.13, 5.35, 4.66], [7.91, 1.2, 6.51], [1.66, 2.0, 4.8], [9.97, 0.97, 8.64], [7.62, 5.55, 2.88], [0.75, 1.8, 10.61], [5.51, 0.39, 8.28], [2.21, 4.15, 6.31], [6.01, 8.25, 2.59], [10.43, 6.58, 7.77], [2.06, 6.73, 8.55], [6.67, 3.82, 7.43], [7.09, 7.86, 0.26], [1.33, 6.37, 0.37], [8.84, 8.83, 2.33], [8.29, 9.18, 7.0], [7.22, 6.88, 7.84], [9.58, 7.04, 10.45], [1.39, 3.46, 2.49], [6.67, 10.6, 0.81], [0.29, 9.46, 8.05], [4.63, 8.42, 9.54], [3.67, 9.01, 3.64], [8.69, 1.81, 0.7], [1.46, 9.16, 0.15], [9.41, 4.29, 9.64], [10.12, 0.36, 5.24], [5.77, 9.37, 5.55], [3.76, 8.01, 1.22], [6.4, 3.26, 1.77], [9.75, 9.91, 0.15], [6.69, 3.2, 4.77], [10.39, 8.04, 5.57]], "Sn": [[0.49, 3.56, 5.38], [2.95, 4.87, 8.17], [8.91, 7.22, 6.7], [3.02, 2.43, 2.89], [0.56, 10.67, 9.83], [8.22, 3.73, 0.52], [5.51, 8.9, 0.57], [0.13, 5.76, 9.59], [3.92, 10.15, 8.93], [10.54, 8.19, 1.13], [8.55, 10.72, 1.57], [0.87, 0.05, 3.94], [0.88, 7.22, 4.12], [4.29, 7.2, 3.0], [8.18, 3.25, 6.21], [5.14, 4.37, 0.29], [5.99, 4.51, 3.4], [9.61, 10.66, 7.05], [6.19, 5.66, 6.62], [5.4, 1.43, 0.95], [3.77, 9.78, 5.47], [1.4, 8.08, 7.13]], "Zn": [[5.57, 2.36, 8.24], [3.15, 2.33, 6.3], [1.26, 5.24, 1.9], [8.85, 1.35, 4.16], [3.03, 7.17, 10.3], [6.64, 10.31, 6.99], [6.66, 9.46, 3.87], [7.67, 7.23, 2.01], [10.44, 2.81, 8.96], [7.73, 6.69, 9.71]]}}, "density": {"method": "The volume that VASP's r²SCAN+rVV10 gave after the learned potential's quench.", "known_error": "It was 4% from the measured density (root mean square) in 45 oxide glasses and dense films.", "g_per_cm3": 5.86}, "thermal_conductivity": {"method": "Calculated by the harmonic theory of Allen and Feldman, in r²SCAN+rVV10 without spin, by our plane-wave PAW DFT code. That relaxed the cell's atoms again at its volume, to 0.003 eV/Å, and found its force constants by perturbation theory, at 500 eV and Γ. They were interpolated to 4×4×4 wavevectors, with the long-ranged forces of the Born charges. A mode's diffusivity sums its couplings to the others by the heat flux, and we gave that sum's delta function a Gaussian's standard deviation of 1.1 meV, which is four spacings of the lower half of the modes. The modes have Bose–Einstein statistics, and the structure is frozen at every temperature. Anharmonicity, the long free paths of sound waves, any electrons' heat and a film's interfaces are left out.", "known_error": "It usually reads low, and it failed its check on films. For about 55 bulk oxide glasses at room temperature, it gave a median 0.8 of the measured value, and 0.65 to 1.1 for eight in ten. About a quarter of those were measured as diffusivities, which we multiplied by our own heat capacities. For 19 oxide and nitride films the median was 0.8 too, but that range was 0.5 to 1.6, and it predicted the changes between one laboratory's films no better than assuming none. In–Zn and In–Ga–Zn oxides read 0.45 to 0.75, and no oxide of Hf or Zr could be checked. Other temperatures are nearly unchecked, and the cold values can be much lower still, as Si₃N₄'s was at 100 K.", "at_300_k_w_per_m_k": 0.792, "along_x_y_and_z_at_300_k_w_per_m_k": [0.805, 0.815, 0.755], "by_temperature_w_per_m_k": {"100 K": 0.43, "150 K": 0.574, "200 K": 0.674, "250 K": 0.743, "300 K": 0.792, "400 K": 0.851, "500 K": 0.883, "600 K": 0.902}}, "dielectric_response": {"method": "Perturbation theory in r²SCAN+rVV10 by our DFT code, on a shifted 2×2×2 mesh, with the ions' part from the harmonic modes at Γ. One soft mode can dominate that part in a cell.", "known_error": "These weren't themselves checked against measurements. In 356 oxide cells both constants were a median 2% above those of a method in VASP, whose static constant erred by about 25% against measured oxides. That one was 1.6 to 1.8 times too high for five of nine films with much La or Zr, and only 0.4 to 0.6 of the four highest measured constants, those of Nb₂O₅, SrTa₂O₆, LaLuO₃ and a bismuth borate.", "electronic_dielectric_constant": 4.0, "static_dielectric_constant": 13.4, "mean_born_charges_e": {"Mg": 2.09, "O": -2.03, "Sn": 3.96, "Zn": 2.17}}, "notes_on_the_results": {"remarks": ["1 of the 6 melts showed Bragg peaks at first, and ended amorphous only when cooled again, faster."]}, "run_times": ["r²SCAN+rVV10 relaxation, perturbation theory with a field and Allen–Feldman sums in our DFT code (98 atoms): 593 s on 16 vCPUs (AMD EPYC)."]}